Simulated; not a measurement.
{"formula": "Sc5Rh2", "space_group": "Ibam", "property": "Bader charges", "method": {"name": "r²SCAN, with Bader's analysis of the density", "program": "our DFT code", "known_error": "In our tests on over 100 crystals, our DFT code's and VASP's mean charges of an element differed by 0.01 e in the median, and by about 0.3 e at most, in perchlorates, where our DFT code's match a calculation with all the electrons."}, "notes": ["Sites are numbered by element in the order of the structure's list, and are given only where an element's atoms differ by 0.05 e or more.", "A Bader charge is not an oxidation state: in a salt it's usually smaller, and in an alloy it also counts how the atoms share the space.", "Our own script averages the atoms' charges, and gives any maximum of the density on a bond between two like atoms of a non-metal or metalloid to those atoms.", "Electrons between the atoms, as in an electride, count as an atom's unless the density has a maximum there."], "caution": "The crystal's structure or ground state is in some doubt; see the notes after the results.", "structure": {"cell": {"a": 6.485, "b": 13.886, "c": 6.262}, "sites": [["Sc", "4a", 0, 0, 0.25], ["Sc", "8g", 0, 0.2265, 0.25], ["Sc", "8j", 0.1395, 0.4104, 0], ["Rh", "8j", 0.2436, 0.6272, 0]], "relaxed_in": "r²SCAN", "starting_structure": "a calculated one from the Alexandria database"}, "values": {"mean_charges_e": {"Sc": 1.32, "Rh": -3.29}, "charges_of_unlike_sites_e": {"Sc1": 1.3, "Sc2": 1.35, "Sc3": 1.29}, "mean_basin_volumes_Å3": {"Sc": 13.1, "Rh": 37.7}}, "ground_state": {"method": "r²SCAN", "program": "our DFT code", "energy_above_hull_meV_per_atom": 47, "magnetic_order": "ferromagnetic", "kind_of_order_is_decided_in_this_method": false}, "notes_on_the_results": {"notes": ["The remaining notes are on the crystal's structure and ground state.", "Another structure of this formula, one from Alexandria in space group C2/c, lies 28 meV per atom below the crystal.", "The magnetic order is undecided, since the lowest states are too close to rank with confidence. DFT often gives a metal weak moments that the real one lacks, so this one's may not be real."]}, "run_times": {"this_property": ["Our DFT code, r²SCAN single point with Bader charges (14 atoms, 320 k-points, spin-polarised): 39 s on 16 vCPUs (AMD EPYC)."]}}